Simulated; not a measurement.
{"formula": "Ni6CuZn5", "space_group": "Immm", "property": "plasma frequency and Fermi velocity", "method": {"name": "r²SCAN", "program": "The DFT code and BoltzTraP2 26.3.1", "known_error": "In our tests on 28 metals, its plasma frequencies missed the measured ones by 13% in the median and were mostly too high, most of all in the magnets Fe and FeSn, at 1.7 and 2.6 times the measured."}, "notes": ["BoltzTraP2 interpolated the bands from 598 irreducible k-points. The sums over the Fermi surface are at 300 K, without spin–orbit coupling. The plasma frequency is Drude's, unscreened. All electrons are taken to have one mean free path λ, which isn't calculated. Correlations that make electrons heavier are left out."], "structure": {"cell": {"a": 3.811, "b": 6.298, "c": 11.434}, "sites": [["Ni", "4g", 0, 0.2521, 0], ["Ni", "8l", 0, 0.249, 0.3333], ["Cu", "2b", 0, 0.5, 0.5], ["Zn", "2c", 0.5, 0.5, 0], ["Zn", "4i", 0, 0, 0.163], ["Zn", "4j", 0.5, 0, 0.3324]], "relaxed_in": "r²SCAN", "starting_structure": "a calculated one from the Alexandria database"}, "values": {"plasma_frequency_eV": 5.39, "rms_fermi_velocity_1e5_m_per_s": 6.7, "resistivity_times_mean_free_path_1e-16_ohm_m2": 11.7, "lowest_plasma_frequency_eV": 4.51, "highest_plasma_frequency_eV": 6.64, "resistivity_times_mean_free_path_along_best_axis_1e-16_ohm_m2": 7.8, "resistivity_times_mean_free_path_along_worst_axis_1e-16_ohm_m2": 16.2}, "ground_state": {"method": "r²SCAN", "program": "dft", "energy_above_hull_meV_per_atom": 6, "magnetic_order": "none"}, "notes_on_the_results": {"notes": ["The plasma frequency is 6.64 eV along b, 4.78 along c and 4.51 along a, with a root mean square of 5.39. On their own k-mesh, these sums have 0.28 states per eV and atom at the Fermi level.", "The resistivity times λ is 7.80 × 10⁻¹⁶ Ω m² along b, 15.2 along c and 16.2 along a, with a harmonic mean of 11.7."]}, "run_times": {"this_property": ["r²SCAN single point with band energies, 5 runs (12 atoms, 320 k-points): from 16 s (bands at 93 k-points) to 29 s (bands at 598 k-points) on 16 vCPUs (AMD EPYC), summing to 1.9 min.", "BoltzTraP2, band interpolation and Boltzmann transport, 3 runs (12 atoms, 7 bands): from 9 s (93 irreducible k-points) to 10 s (598 irreducible k-points) on 4 vCPUs (Intel Xeon), summing to 28 s.", "Together these used 31 vCPU-minutes."]}}